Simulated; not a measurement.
{"formula": "Pd2ZrIn", "space_group": "Fm-3m", "property": "orbital make-up of the electronic states", "method": {"name": "r²SCAN, with Löwdin's projections of the states", "program": "our DFT code", "known_error": "In our tests on 61 crystals, our DFT code and VASP agreed within 0.05 eV on a centre and 1 point on a share nine times in ten, but another choice of orbitals often changes a share by 10 to 60% of itself, and typically moves a centre by 0.1 eV, or by 0.3 for an early metal's d and 0.7 for a metal's p."}, "notes": ["Our DFT code projects the states on free atoms' orbitals, made orthogonal by Löwdin's method, and our own script averages over energy, so counts and shares are approximate.", "A shell's centre is the mean energy of the middle 80% of its filled states, over all its element's atoms, and its marks are the means around their 10% and 90% points. Its count includes its share of the bonds, so a formally empty shell has one too.", "Energies are from the Fermi level, and states are counted down to −12 eV, or −17 for Zr 4d, In 5s and In 5p. A shell may have gaps between its marks, so its centre is a mean and needn't be a level. Weight in a distant band can pull a mark far out, and the centre too.", "Densities of states are of both spins, and are converged to about 5%, except beside narrow peaks and in dips. Those at the Fermi level are averaged over about 0.1 eV, so beside a steep edge they take in its tail.", "The rest of the states lies in shells that aren't named, such as most elements' outer s, or in no orbital, as between the atoms. Most metals' empty p shells aren't projected on, so their neighbours' counts and shares take in part of that weight.", "These states are calculated without spin–orbit coupling, which would split In 5p."], "structure": {"cell": {"a": 6.581}, "sites": [["Pd", "8c", 0.25, 0.25, 0.25], ["Zr", "4a", 0, 0, 0], ["In", "4b", 0.5, 0.5, 0.5]], "relaxed_in": "r²SCAN", "starting_structure": "a calculated one from the Materials Cloud three-dimensional crystals database, as copied in the data set Massive Atomic Diversity"}, "values": {"filled_shells": {"Pd 4d": {"electrons_per_atom": 9.2, "centre_eV": -3.52, "lower_mark_eV": -4.7, "upper_mark_eV": -2.1}, "Zr 4d": {"electrons_per_atom": 2.8, "centre_eV": -2.7, "lower_mark_eV": -5.5, "upper_mark_eV": -0.3}, "In 5s": {"electrons_per_atom": 1.1, "centre_eV": -6.39, "lower_mark_eV": -7.9, "upper_mark_eV": -2.0}, "In 5p": {"electrons_per_atom": 2.4, "centre_eV": -2.99, "lower_mark_eV": -5.3, "upper_mark_eV": -0.5}}, "states_at_the_fermi_level_per_eV_per_atom": 0.65, "mean_states_per_eV_per_atom_in_ranges_from_the_fermi_level": {"−1.5 to 0 eV": 0.56, "−0.3 to 0 eV": 0.57, "0 to 0.3 eV": 0.63, "0 to 1.5 eV": 0.44}, "shares_at_the_fermi_level_percent": {"Zr 4d": 45, "Pd 4d": 28, "In 5p": 19, "In 5s": 1, "the rest": 7}, "states_at_the_fermi_level_per_eV_per_atom_of_its_element": {"Pd 4d": 0.36, "Zr 4d": 1.19, "In 5s": 0.029, "In 5p": 0.49}}, "ground_state": {"method": "r²SCAN", "program": "our DFT code", "energy_above_hull_meV_per_atom": 0, "magnetic_order": "none"}, "notes_on_the_results": {"notes": ["Within 1.5 eV of the Fermi level the density of states, per eV and atom and averaged over about 0.1 eV, is highest (1.00) at −1.00 eV. It stays above half of that from −1.13 to +0.33 eV. Within 1.5 eV of the Fermi level it is lowest (0.15) at −1.35 eV."]}, "run_times": {"this_property": ["Our DFT code, r²SCAN single point with density of states (4 atoms, 9×9×9 k-mesh, 17×17×17 k-mesh for the density of states): 6 s on 4 vCPUs (AMD EPYC)."]}}